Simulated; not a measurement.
{"material": "amorphous SiO₂/largely crystalline HfO₂ with an oxide layer of 50% Be and 50% P", "family": "dipole layers between amorphous silica and largely crystalline hafnia", "design": {"dopant": "Be", "codopant": "P", "share": 50}, "added_cations_1e14_per_cm2": {"Be": 3.63, "P": 3.63}, "method": "Learned potentials made this structure. NEP89 quenched the two films, and PET-MAD relaxed them, and then, with every mass set to 25 u, melted the middle of the stack at 5000 K, held it at 3200 K for 4.5 ps, cooled it to 1400 K in 9 ps and then to 100 K, and relaxed it. r²SCAN at 500 eV (PAW, Γ point, dipole correction) then relaxed it for up to 12 steps, towards 0.12 eV/Å. Atoms tagged 0 stayed where the potentials put them, and those tagged 2 moved as one body. The undoped stacks' and crystalline oxides' values were calculated beforehand in the DFT code, with the same PAW files. A threshold shift is the vacuum step of a blank, which is the same stack with a layer of HfO₂, less this stack's. In trials with P alone, no chain of bonds joined the silica to the hafnia in 3 of 16 cells. The shift of such a cell is that of two separate faces with the oxide between them, and not of a bonded gate stack.", "check_against_measurements": "This method missed its check: for six elements, differences between mean shifts were 0.32 V off, where 0.25 was allowed and predicting no change gives 0.44. That supports a large change's direction, and not its size. The other quantities are unchecked. No measured shift was compared for Be. No measured shift was compared for P.", "limits": "There is no silicon channel, gate metal or fixed charge, and the layer was put at the interface by hand. The potentials have no explicit long-range electrostatics. PET-MAD's energies favour large dipoles more than r²SCAN's do, so it probably exaggerates differences between layers. The slab's free faces can set its gap. The melt's height is fixed by an assumed volume for each oxide, which the added thickness mostly repeats.", "note": "This is one small glass. Its step scatters from glass to glass by 0.6 to 1.2 V, depending on the layer, so only the mean of many is a prediction. A state's shares are as the DFT code divides it among the atoms, and another division would give other shares.", "zero_of_the_shifts": "The blank only adds HfO₂ to HfO₂, which should shift nothing, yet its vacuum step lies 0.26 ± 0.05 V from that of the stack with no layer, for an unknown cause. So the zero of these shifts is unsure by about that much, and those from the blank were mostly more negative than the measured ones. This layer's mean shift is negative from the blank and positive from the stack with no layer, so the calculation doesn't show which way it moves a threshold.", "threshold_shift_of_all_cells_V": {"mean": -0.254, "standard_error": 0.106, "cells": 126, "mean_from_the_stack_with_no_layer": 0.026}, "r2SCAN": {"vacuum_step_hafnia_less_silica_eV": -2.193, "slab_gap_eV": 3.98, "highest_filled_state_shares": {"O": 0.95, "Si": 0.01, "Hf": 0.03, "P": 0.01, "Be": 0.01}, "lowest_empty_state_shares": {"O": 0.41, "Si": 0.0, "Hf": 0.59, "P": 0.0, "Be": 0.0}, "threshold_shift_V": 0.533, "largest_force_left_eV_per_angstrom": 0.103, "dopants": {"Be": {"effective_coordination_number": 3.23, "oxygen_bond_angstrom": 1.565, "share_of_its_oxygens_on_Si": 0.23, "share_of_its_oxygens_on_Hf": 0.54}, "P": {"effective_coordination_number": 3.96, "oxygen_bond_angstrom": 1.534, "share_of_its_oxygens_on_Si": 0.31, "share_of_its_oxygens_on_Hf": 0.5}}, "Si_O_Si_bridges": 43, "oxygens_on_one_Si": 10, "O_O_bonds": 0}, "structure_from_the_learned_potentials": {"cell_angstrom": [10.5, 10.5, 29.0], "elements": "O O O O O O Si O O O O Si O Si O O O O O O Si Si O O O Si O O Si Si O O Si O O O Si Si O O O Si O Si O Si O O O O O Si Si Si O O Si Si O Si O Si O Si O O O Si O O O Si O Hf Hf O O Hf O Hf Hf O O Hf O O Hf O O O O O Hf Hf Hf O O O O O O Hf O Hf O O O Hf O Hf O Hf Hf Hf O O Hf O O O O O O Hf O O O O O O O O Hf O O O Hf Hf O O Hf Hf O O P O P O O Be O Be O O O O O Be O O Be P O O O P", "tags": "0111001010010010101010111001010000101100101101000110011100100100110111011222112211222222211111112221222212221112211111212111122211211221212221111111111111111111111111", "positions_angstrom": [[5.513, 0.102, 5.572], [9.832, 0.758, 9.992], [0.424, 6.263, 12.704], [6.32, 6.8, 10.251], [1.048, 9.253, 6.335], [4.401, 6.578, 8.46], [4.326, 3.363, 9.722], [0.268, 1.223, 5.53], [1.515, 2.598, 11.125], [9.171, 1.807, 7.517], [7.974, 6.078, 5.402], [7.596, 10.013, 15.829], [6.774, 4.021, 6.381], [9.333, 6.546, 8.144], [8.155, 0.302, 11.973], [2.059, 8.61, 8.649], [10.059, 9.026, 11.517], [5.366, 3.629, 8.462], [9.507, 6.841, 9.734], [2.837, 3.448, 9.022], [5.241, 7.585, 9.355], [8.251, 4.642, 6.181], [4.574, 4.442, 10.912], [7.953, 8.918, 10.243], [4.129, 4.012, 13.611], [6.03, 10.327, 8.586], [4.247, 4.987, 6.418], [6.21, 0.185, 10.138], [10.263, 1.562, 8.669], [2.665, 8.726, 10.165], [8.074, 7.434, 7.589], [4.642, 2.486, 6.163], [9.298, 1.867, 5.897], [9.106, 3.44, 5.459], [1.251, 3.077, 13.562], [2.879, 0.58, 6.071], [7.027, 9.844, 11.272], [1.613, 6.267, 11.673], [4.71, 0.629, 8.045], [7.489, 8.835, 5.476], [5.114, 0.404, 12.526], [4.408, 0.924, 6.455], [1.733, 7.738, 11.009], [3.869, 0.784, 11.576], [7.22, 0.104, 7.532], [4.379, 5.072, 12.418], [5.75, 8.758, 8.349], [9.016, 5.047, 7.57], [2.831, 7.26, 6.515], [2.732, 1.257, 12.739], [2.876, 10.239, 10.758], [1.318, 0.357, 6.451], [1.547, 7.996, 7.241], [1.47, 3.67, 9.875], [3.046, 5.984, 12.37], [1.37, 5.154, 10.467], [7.268, 7.373, 6.156], [4.265, 6.544, 6.838], [6.308, 8.67, 12.164], [5.257, 3.793, 6.85], [1.049, 0.831, 7.988], [6.6, 7.081, 11.845], [5.643, 7.14, 6.196], [7.098, 10.354, 5.92], [4.288, 1.959, 10.547], [4.179, 8.206, 10.372], [0.276, 7.023, 7.524], [9.695, 0.12, 11.477], [5.694, 6.042, 12.683], [0.208, 3.098, 9.066], [8.124, 0.929, 5.258], [9.037, 7.878, 10.889], [3.768, 0.442, 17.551], [0.38, 1.907, 23.311], [0.381, 7.162, 23.309], [5.633, 3.06, 23.732], [2.318, 1.664, 15.501], [5.53, 1.728, 17.02], [9.135, 8.311, 23.734], [9.132, 9.747, 22.205], [0.228, 1.61, 19.673], [9.308, 10.016, 20.102], [2.126, 8.309, 23.735], [7.38, 7.163, 23.314], [7.38, 0.658, 21.724], [3.88, 0.657, 21.722], [2.131, 4.496, 22.212], [5.631, 8.311, 23.742], [9.131, 5.869, 23.683], [3.654, 5.832, 17.796], [7.169, 0.353, 17.205], [9.665, 7.299, 19.649], [3.635, 6.364, 19.616], [3.127, 10.428, 15.777], [7.392, 0.179, 19.37], [7.314, 5.47, 18.297], [7.384, 3.384, 21.918], [3.881, 5.909, 21.727], [0.384, 5.9, 21.73], [5.576, 7.054, 19.829], [0.382, 3.374, 21.92], [3.88, 7.16, 23.314], [5.628, 0.62, 23.679], [2.13, 9.745, 22.204], [6.816, 3.248, 17.293], [0.381, 8.624, 21.911], [2.134, 5.867, 23.684], [5.632, 4.5, 22.208], [5.633, 1.477, 19.029], [3.775, 0.542, 19.569], [10.192, 7.883, 14.773], [5.63, 9.748, 22.21], [9.135, 4.498, 22.211], [7.706, 6.749, 19.749], [0.61, 0.305, 18.365], [4.754, 4.367, 19.573], [2.844, 3.438, 15.09], [5.511, 9.775, 20.095], [2.129, 3.056, 23.74], [8.646, 1.908, 19.234], [3.881, 3.383, 21.923], [0.198, 3.458, 18.974], [2.268, 4.736, 20.12], [5.403, 4.903, 17.561], [4.845, 0.906, 15.211], [9.13, 0.617, 23.678], [3.882, 8.631, 21.925], [0.38, 0.65, 21.726], [4.346, 3.407, 16.555], [2.658, 2.171, 19.721], [7.38, 5.91, 21.73], [9.227, 9.857, 15.888], [0.449, 8.905, 19.191], [9.131, 3.059, 23.737], [5.629, 5.869, 23.682], [1.746, 7.208, 19.423], [7.381, 1.914, 23.307], [0.406, 5.571, 19.488], [7.38, 8.631, 21.923], [2.13, 0.615, 23.676], [3.88, 1.91, 23.308], [8.617, 3.729, 18.272], [2.218, 9.772, 20.098], [10.161, 5.51, 17.527], [10.392, 4.69, 16.196], [4.318, 8.639, 15.422], [10.475, 8.9, 15.839], [1.413, 4.475, 16.045], [4.996, 8.453, 17.756], [5.714, 0.49, 13.975], [0.214, 0.974, 12.484], [3.368, 3.564, 19.84], [7.385, 8.638, 18.954], [8.23, 6.985, 12.017], [9.85, 5.379, 14.977], [8.998, 4.869, 20.097], [6.814, 8.569, 15.982], [10.31, 6.522, 14.043], [1.255, 9.656, 15.488], [5.58, 6.497, 16.212], [5.791, 8.464, 19.121], [1.386, 2.01, 12.533], [0.14, 8.347, 17.26], [9.563, 3.423, 16.477], [7.132, 0.22, 14.499], [5.38, 8.008, 16.334]]}, "structure_after_r2SCAN": {"cell_angstrom": [10.5, 10.5, 29.0], "elements": "O O O O O O Si O O O O Si O Si O O O O O O Si Si O O O Si O O Si Si O O Si O O O Si Si O O O Si O Si O Si O O O O O Si Si Si O O Si Si O Si O Si O Si O O O Si O O O Si O Hf Hf O O Hf O Hf Hf O O Hf O O Hf O O O O O Hf Hf Hf O O O O O O Hf O Hf O O O Hf O Hf O Hf Hf Hf O O Hf O O O O O O Hf O O O O O O O O Hf O O O Hf Hf O O Hf Hf O O P O P O O Be O Be O O O O O Be O O Be P O O O P", "tags": "0111001010010010101010111001010000101100101101000110011100100100110111011222112211222222211111112221222212221112211111212111122211211221212221111111111111111111111111", "positions_angstrom": [[5.513, 0.102, 5.572], [9.807, 0.735, 9.966], [0.344, 6.261, 12.604], [6.286, 6.78, 10.262], [1.048, 9.253, 6.335], [4.401, 6.578, 8.46], [4.322, 3.372, 9.712], [0.268, 1.223, 5.53], [1.492, 2.522, 11.026], [9.171, 1.807, 7.517], [7.974, 6.078, 5.402], [7.399, 9.946, 15.676], [6.774, 4.021, 6.381], [9.333, 6.546, 8.144], [8.143, 0.262, 11.959], [2.059, 8.61, 8.649], [10.042, 8.985, 11.492], [5.366, 3.629, 8.462], [9.493, 6.804, 9.738], [2.837, 3.448, 9.022], [5.234, 7.589, 9.355], [8.251, 4.642, 6.181], [4.543, 4.442, 10.912], [7.925, 8.865, 10.249], [4.027, 3.988, 13.589], [6.03, 10.327, 8.586], [4.247, 4.987, 6.418], [6.228, 0.174, 10.132], [10.263, 1.562, 8.669], [2.658, 8.723, 10.152], [8.074, 7.434, 7.589], [4.642, 2.486, 6.163], [9.298, 1.867, 5.897], [9.106, 3.44, 5.459], [1.144, 3.09, 13.416], [2.879, 0.58, 6.071], [7.008, 9.808, 11.269], [1.583, 6.259, 11.636], [4.71, 0.629, 8.045], [7.489, 8.835, 5.476], [5.044, 0.339, 12.429], [4.408, 0.924, 6.455], [1.734, 7.732, 10.992], [3.817, 0.781, 11.506], [7.22, 0.104, 7.532], [4.327, 5.061, 12.414], [5.75, 8.758, 8.349], [9.016, 5.047, 7.57], [2.831, 7.26, 6.515], [2.687, 1.25, 12.696], [2.819, 10.253, 10.7], [1.318, 0.357, 6.451], [1.547, 7.996, 7.241], [1.456, 3.663, 9.834], [2.999, 5.979, 12.363], [1.36, 5.134, 10.443], [7.268, 7.373, 6.156], [4.265, 6.544, 6.838], [6.294, 8.642, 12.174], [5.257, 3.793, 6.85], [1.049, 0.831, 7.988], [6.565, 7.049, 11.854], [5.643, 7.14, 6.196], [7.098, 10.354, 5.92], [4.285, 1.961, 10.518], [4.18, 8.235, 10.369], [0.276, 7.023, 7.524], [9.668, 0.074, 11.436], [5.652, 6.014, 12.695], [0.188, 3.109, 9.03], [8.124, 0.929, 5.258], [9.014, 7.83, 10.894], [3.498, 0.313, 17.328], [0.087, 1.81, 23.077], [0.087, 7.065, 23.075], [5.34, 2.963, 23.499], [2.121, 1.632, 15.359], [5.28, 1.65, 16.838], [8.841, 8.214, 23.5], [8.838, 9.65, 21.972], [-0.048, 1.519, 19.44], [9.025, 9.919, 19.882], [1.832, 8.212, 23.502], [7.087, 7.066, 23.08], [7.087, 0.561, 21.491], [3.586, 0.56, 21.489], [1.837, 4.399, 21.979], [5.338, 8.214, 23.508], [8.838, 5.772, 23.449], [3.403, 5.786, 17.564], [6.922, 0.26, 17.048], [9.378, 7.201, 19.427], [3.35, 6.283, 19.392], [2.903, 10.369, 15.525], [7.117, 0.089, 19.169], [7.041, 5.379, 18.083], [7.091, 3.287, 21.684], [3.587, 5.812, 21.494], [0.09, 5.803, 21.496], [5.29, 6.971, 19.6], [0.089, 3.278, 21.686], [3.587, 7.063, 23.08], [5.334, 0.523, 23.446], [1.836, 9.648, 21.97], [6.566, 3.156, 17.083], [0.087, 8.527, 21.677], [1.84, 5.77, 23.45], [5.339, 4.403, 21.974], [5.346, 1.396, 18.849], [3.497, 0.45, 19.329], [9.909, 7.836, 14.583], [5.337, 9.651, 21.976], [8.841, 4.401, 21.978], [7.419, 6.659, 19.526], [0.315, 0.208, 18.142], [4.469, 4.3, 19.353], [2.623, 3.42, 14.967], [5.216, 9.671, 19.871], [1.835, 2.96, 23.507], [8.376, 1.82, 19.03], [3.588, 3.286, 21.689], [-0.072, 3.369, 18.733], [1.983, 4.641, 19.884], [5.15, 4.848, 17.339], [4.643, 0.853, 15.037], [8.836, 0.52, 23.444], [3.588, 8.534, 21.691], [0.087, 0.554, 21.492], [4.089, 3.321, 16.444], [2.395, 2.089, 19.475], [7.086, 5.813, 21.496], [9.024, 9.789, 15.778], [0.172, 8.802, 18.98], [8.838, 2.962, 23.504], [5.335, 5.772, 23.448], [1.46, 7.108, 19.207], [7.088, 1.817, 23.073], [0.119, 5.467, 19.252], [7.086, 8.534, 21.689], [1.836, 0.518, 23.442], [3.586, 1.813, 23.075], [8.344, 3.633, 18.043], [1.931, 9.683, 19.875], [9.841, 5.429, 17.311], [10.119, 4.615, 15.985], [4.12, 8.584, 15.17], [10.255, 8.822, 15.654], [1.145, 4.418, 15.895], [4.786, 8.387, 17.509], [5.581, 0.466, 13.86], [0.193, 0.927, 12.434], [3.079, 3.489, 19.573], [7.111, 8.55, 18.76], [8.2, 6.939, 12.022], [9.609, 5.313, 14.762], [8.712, 4.763, 19.873], [6.612, 8.497, 15.745], [10.077, 6.481, 13.863], [1.028, 9.578, 15.279], [5.341, 6.431, 15.975], [5.524, 8.38, 18.893], [1.336, 1.98, 12.439], [-0.042, 8.22, 17.05], [9.292, 3.344, 16.242], [6.991, 0.245, 14.384], [5.167, 7.949, 16.09]]}, "run_times": ["melt and quench of 2 cells with the learned potential PET-MAD, 64 runs (166 atoms): 2,256 to 5,092 s each on 4 vCPUs (AMD EPYC, Intel Xeon).", "r²SCAN relaxation, 126 runs (166 atoms): 120 to 810 s each on 16 vCPUs (AMD EPYC, Intel Xeon).", "HSE06 single point, 4 runs (166 atoms): 592 to 668 s each on 16 vCPUs (AMD EPYC, Intel Xeon)."]}